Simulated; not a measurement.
{"formula": "Zr4RhIr", "space_group": "I422", "property": "surface energy and work function", "of": {"face": "(1 1 0)", "terminations": ["half a plane of Zr, with Zr at 1.57 Å beneath it as cut", "half a plane of Zr, with Zr at 1.57 Å beneath it as cut"]}, "method": {"name": "r²SCAN on a slab", "program": "dft", "known_error": "In our r²SCAN tests, work functions were 0.2 eV too low on average and up to 0.7 (37 faces of 16 crystals), and five elements' mean surface energies within 21% of measurement; compounds' are untested."}, "notes": ["The surface stress is rough: in our test on one face of a metal, it went from 0.8 to 1.9 N/m with the mesh and the thickness.", "The cut leaves half of one plane on each side, and a face that ends in a whole plane can have very different values.", "The cut breaks 37.9 Zr–Zr (3.15 to 3.63 Å), 7.6 Zr–Ir (2.80 Å) and 7.6 Zr–Rh (2.80 Å) bonds per nm², for the two new faces together.", "The slab's two sides end in the same planes, but their atoms may lie differently, so its energy and stress are their means, and any pair of numbers has one for each.", "The slab is bare and stoichiometric. A learned potential (PET-OMat) chose its cut and starting positions, from which r²SCAN relaxed it, with its middle held. A reconstruction may have been missed, and no other thickness was tried.", "The values leave out spin–orbit coupling."], "values": {"mean_surface_energy_J_per_m2": 1.87, "work_function_eV": [3.41, 3.38], "mean_tensile_surface_stress_averaged_over_directions_N_per_m": 1.2, "outer_atoms_move_out_from_slab_middle_A": [{"Zr": -0.32}, {"Zr": -0.32}]}, "structure": {"cell": {"a": 6.491, "c": 5.742}, "sites": [["Zr", "8j", 0.1714, 0.6714, 0.25], ["Rh", "2a", 0, 0, 0], ["Ir", "2b", 0, 0, 0.5]], "relaxed_in": "r²SCAN", "starting_structure": "a calculated one from the Alexandria database", "slab": {"atoms": 36, "thickness_A": 13.8, "surface_cell": {"a": 5.41, "b": 9.76, "gamma": 94.0}}}, "ground_state": {"method": "r²SCAN", "program": "dft", "energy_above_hull_meV_per_atom": 18, "magnetic_order": "none"}, "notes_on_the_results": {"notes": ["Another cut of this face gives 1.88 J/m², as the mean of its two sides.", "Another cut of this face gives 1.9 J/m²."]}, "run_times": {"this_property": ["The learned potential PET-OMat, first guess at the structure, which DFT may not use (6 atoms): 12 s on 4 vCPUs (AMD EPYC).", "The learned potential PET-OMat, screening and relaxations of candidate slabs, 3 runs (at most 112 atoms): from 33 s (1 face) to 2.0 min (13 faces) on 16 vCPUs, summing to 3.2 min.", "r²SCAN relaxation in a fixed cell, 5 runs (cell with vacuum): from 26 s (18 atoms, 49 k-points, 6 steps) to 2.6 min (30 atoms, 35 k-points, 6 steps) on 16 vCPUs, summing to 8.4 min.", "r²SCAN single point, 7 runs: from 38 s (18 atoms, 100 k-points, cell with vacuum) to 2.9 min (36 atoms, 60 k-points, cell with vacuum) on 16 vCPUs, summing to 8.8 min.", "r²SCAN single point, 3 runs (6 atoms): from 49 s (1,500 k-points) to 1.8 min (1,820 k-points) on 4 vCPUs (AMD EPYC), summing to 3.5 min.", "Together these used 5.7 vCPU-hours.", "These runs were for 5 cuts of its faces together."]}}